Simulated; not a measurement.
{"material": "amorphous P₀.₉Y₀.₁O₂.₄ on GaN", "family": "amorphous insulators on GaN and silicon carbide", "design": {"channel": "GaN", "host": "P", "guest": "Y", "share": 0.1, "nitrogen": 0}, "what": "one cell of amorphous P₀.₉Y₀.₁O₂.₄", "formula": "Y3O77P29", "method": "Quenched from the melt with the learned potential PET-MAD, which also gave the vibrations, and relaxed with its cell in r²SCAN (our DFT code). The gap with vibrations is from one snapshot, so its difference from the gap at rest is noisy. A gap is at Γ. It passes over one filled level for every 20 anions, and up to as many empty ones that are spread over fewer than ten atoms. The optical permittivity is from r²SCAN in VASP.", "check_against_measurements": {"summary": "Barriers for holes were compared with 18 photoemission values from three groups, mostly of simple oxides on GaN. A change of insulator within one group's values was 0.63 eV off, against 1.03 eV for predicting no change, but among the metal oxides alone it was hardly better than predicting no change. Barriers for electrons failed the same check (1.6 eV off, no better than no change), and oxynitrides, the interface's own dipole and the other properties are unchecked.", "properties": {"barrier for holes": {"bar": "missed, with an error in a change of 0.63 eV, where 0.5 was allowed and predicting no change gives 1.03", "least_change_taken_as_resolved": "0.65 eV"}}, "failed": {"barrier for electrons": "an error in a change of 1.63 eV, against a bar of 0.50 and 1.60 for predicting no change"}}, "known_limit": "Against 12 measured cases on GaN and SiC, ten of this method's conduction edges were within about 0.8 eV, as often high as low. MgO's was about 3 eV too low, and that of an oxide of Al and Ti 1.5 eV too high. So a change in the barrier for electrons between insulators was no better than predicting none.", "caveats": ["By our own rule, a cell is partly crystallised if its cations' strongest Bragg peak is over half a perfect crystal's. Glassy ones have 0.15 to 0.4 of it, and some lie between.", "The hybrid's gaps of these glasses can miss those of real films by about 2 eV either way. Silica's is 9.9 eV against a measured 8.9 (Afanas'ev and Stesmans, 2000), and MgO's barriers on GaN are 2.3 eV for holes and 0.1 for electrons, against a measured 1.2 and 2.8 (Supardan and colleagues, 2019)."], "quench_ps": 14.1, "partly_crystallised": false, "density_g_cm3": 2.101, "optical_permittivity_zz": 2.061, "gap_ev": {"r2scan": 5.099, "hse06": 6.245, "dielectric_dependent_pbe0": 9.556, "dielectric_dependent_pbe0_with_vibrations": 9.439}, "cations": {"P": {"anions_around": 4.0, "median_bond_angstrom": 1.568}, "Y": {"anions_around": 6.0, "median_bond_angstrom": 2.299}}, "largest_force_left_ev_angstrom": 0.2, "structure_from_learned_potential": {"lattice_angstrom": [[12.532, 0.0, 0.0], [0.0, 12.532, 0.0], [0.0, 0.0, 12.532]], "sites_fractional": [["P", 0.697, 0.6061, 0.7525], ["O", 0.4522, 0.7843, 0.0773], ["O", 0.6664, 0.3018, 0.7982], ["O", 0.8692, 0.2899, 0.1272], ["P", 0.7192, 0.2656, 0.7012], ["O", 0.2961, 0.666, 0.0334], ["O", 0.9617, 0.4103, 0.2673], ["P", 0.5231, 0.8179, 0.1786], ["O", 0.4704, 0.5747, 0.5736], ["O", 0.7589, 0.5458, 0.6766], ["O", 0.849, 0.2534, 0.7347], ["O", 0.9776, 0.9488, 0.9454], ["O", 0.0432, 0.2334, 0.0542], ["P", 0.2007, 0.6042, 0.1044], ["O", 0.729, 0.582, 0.8736], ["P", 0.297, 0.3944, 0.1782], ["O", 0.6912, 0.926, 0.7215], ["O", 0.6976, 0.7327, 0.7372], ["O", 0.2551, 0.5954, 0.5944], ["O", 0.2016, 0.3024, 0.1518], ["O", 0.7554, 0.4057, 0.2312], ["O", 0.2159, 0.3763, 0.543], ["O", 0.8001, 0.0471, 0.9045], ["O", 0.4336, 0.3606, 0.5185], ["P", 0.9693, 0.0103, 0.1792], ["O", 0.5709, 0.5921, 0.7542], ["P", 0.483, 0.537, 0.6835], ["O", 0.1322, 0.0732, 0.803], ["O", 0.1886, 0.6531, 0.2088], ["O", 0.3965, 0.3516, 0.1364], ["O", 0.2333, 0.8904, 0.827], ["O", 0.3562, 0.0873, 0.7466], ["P", 0.3297, 0.8302, 0.8004], ["P", 0.775, 0.8293, 0.7107], ["O", 0.6326, 0.8476, 0.1213], ["P", 0.9232, 0.3049, 0.8148], ["P", 0.2745, 0.6233, 0.7076], ["O", 0.3817, 0.7732, 0.8989], ["O", 0.7184, 0.2975, 0.5898], ["O", 0.1829, 0.3365, 0.952], ["O", 0.1919, 0.6164, 0.7927], ["P", 0.8671, 0.3499, 0.2417], ["O", 0.0783, 0.0045, 0.1321], ["O", 0.3194, 0.746, 0.7097], ["P", 0.6339, 0.0338, 0.7185], ["P", 0.6727, 0.6045, 0.9867], ["O", 0.4759, 0.9001, 0.2436], ["O", 0.1153, 0.6011, 0.0189], ["O", 0.8884, 0.0527, 0.088], ["P", 0.0905, 0.1547, 0.7303], ["P", 0.4514, 0.3186, 0.629], ["O", 0.1742, 0.2213, 0.6684], ["P", 0.9067, 0.1511, 0.3553], ["O", 0.6801, 0.961, 0.4716], ["O", 0.5098, 0.2207, 0.65], ["P", 0.696, 0.829, 0.0139], ["O", 0.2451, 0.4856, 0.1024], ["O", 0.5544, 0.7107, 0.2353], ["O", 0.5577, 0.6109, 0.982], ["O", 0.5064, 0.4167, 0.6976], ["Y", 0.1066, 0.4828, 0.8888], ["P", 0.1738, 0.2557, 0.0399], ["O", 0.9544, 0.9741, 0.5187], ["O", 0.7928, 0.829, 0.5862], ["O", 0.6899, 0.9922, 0.2606], ["O", 0.9848, 0.4255, 0.0233], ["O", 0.8869, 0.2731, 0.9335], ["P", 0.342, 0.7774, 0.0218], ["P", 0.7466, 0.9717, 0.3586], ["O", 0.3393, 0.3197, 0.6919], ["O", 0.8053, 0.8847, 0.0299], ["O", 0.634, 0.8505, 0.9183], ["O", 0.3789, 0.5613, 0.7528], ["O", 0.9695, 0.122, 0.2544], ["P", 0.8684, 0.9877, 0.978], ["O", 0.735, 0.7074, 0.0252], ["P", 0.7141, 0.8365, 0.4856], ["P", 0.2202, 0.3407, 0.6559], ["O", 0.7932, 0.8535, 0.3854], ["P", 0.7217, 0.5257, 0.1971], ["O", 0.6035, 0.5194, 0.2321], ["P", 0.4975, 0.5939, 0.2478], ["O", 0.6312, 0.7563, 0.4868], ["O", 0.8209, 0.0701, 0.3902], ["O", 0.7207, 0.5173, 0.0661], ["O", 0.5535, 0.0446, 0.8162], ["P", 0.9507, 0.314, 0.0355], ["O", 0.281, 0.4244, 0.2939], ["O", 0.7903, 0.6094, 0.2366], ["Y", 0.1479, 0.9877, 0.9669], ["O", 0.5337, 0.0144, 0.6404], ["O", 0.2153, 0.1467, 0.0176], ["O", 0.9211, 0.9282, 0.2462], ["O", 0.0086, 0.1183, 0.6457], ["O", 0.8406, 0.2535, 0.3223], ["O", 0.9498, 0.4195, 0.8087], ["O", 0.1678, 0.4082, 0.7384], ["P", 0.0329, 0.0592, 0.5284], ["O", 0.0282, 0.2372, 0.8033], ["O", 0.2707, 0.8694, 0.0405], ["P", 0.4497, 0.0212, 0.7392], ["O", 0.9778, 0.1694, 0.4508], ["O", 0.4228, 0.5774, 0.1612], ["O", 0.1469, 0.0618, 0.507], ["O", 0.4272, 0.897, 0.7554], ["O", 0.8696, 0.8366, 0.7754], ["O", 0.4631, 0.5771, 0.3607], ["Y", 0.3369, 0.49, 0.4514], ["O", 0.7088, 0.1226, 0.6955]]}, "structure_after_r2scan": {"lattice_angstrom": [[12.886, 0.009, -0.801], [0.009, 12.477, 1.258], [-0.801, 1.258, 11.958]], "sites_fractional": [["P", 0.6457, 0.662, 0.7118], ["O", 0.4751, 0.7805, 0.0702], ["O", 0.6989, 0.3024, 0.8808], ["O", 0.885, 0.2673, 0.0994], ["P", 0.6864, 0.3097, 0.7579], ["O", 0.3336, 0.6467, 0.0763], ["O", 0.9861, 0.3553, 0.2558], ["P", 0.5642, 0.7848, 0.1756], ["O", 0.4003, 0.5838, 0.5338], ["O", 0.7108, 0.6476, 0.627], ["O", 0.8063, 0.3019, 0.721], ["O", 0.9914, 0.9316, 0.9465], ["O", 0.0646, 0.216, 0.0741], ["P", 0.2555, 0.5476, 0.1199], ["O", 0.6838, 0.5882, 0.8356], ["P", 0.3468, 0.3263, 0.189], ["O", 0.6427, 0.9864, 0.7022], ["O", 0.6381, 0.7841, 0.7338], ["O", 0.1899, 0.6846, 0.5628], ["O", 0.2327, 0.2692, 0.1643], ["O", 0.7817, 0.369, 0.2049], ["O", 0.2162, 0.4163, 0.5294], ["O", 0.8177, 0.0462, 0.8895], ["O", 0.4233, 0.3504, 0.5736], ["P", 0.9947, 0.9569, 0.1956], ["O", 0.5245, 0.6478, 0.6889], ["P", 0.4289, 0.5772, 0.657], ["O", 0.1101, 0.1322, 0.8472], ["O", 0.2521, 0.5495, 0.2426], ["O", 0.4287, 0.2723, 0.1477], ["O", 0.2084, 0.9189, 0.8301], ["O", 0.3285, 0.1145, 0.7963], ["P", 0.2951, 0.8633, 0.7952], ["P", 0.7168, 0.8808, 0.7114], ["O", 0.6716, 0.7805, 0.1241], ["P", 0.9133, 0.3247, 0.7786], ["P", 0.2297, 0.6826, 0.6807], ["O", 0.3528, 0.7756, 0.8983], ["O", 0.6311, 0.3863, 0.6619], ["O", 0.1839, 0.3275, 0.9496], ["O", 0.1729, 0.643, 0.7824], ["P", 0.8894, 0.3071, 0.219], ["O", 0.1012, 0.9559, 0.1591], ["O", 0.2712, 0.8048, 0.6954], ["P", 0.5902, 0.083, 0.7376], ["P", 0.6537, 0.6134, 0.9531], ["O", 0.5503, 0.8772, 0.2277], ["O", 0.1622, 0.5625, 0.0305], ["O", 0.9167, 0.017, 0.0864], ["P", 0.0767, 0.1799, 0.726], ["P", 0.4289, 0.3443, 0.6991], ["O", 0.1551, 0.2507, 0.6565], ["P", 0.9357, 0.0911, 0.3531], ["O", 0.6602, 0.0046, 0.3901], ["O", 0.4891, 0.2604, 0.7842], ["P", 0.7159, 0.8166, 0.0044], ["O", 0.317, 0.445, 0.1054], ["O", 0.5657, 0.6715, 0.2571], ["O", 0.5458, 0.6491, 0.941], ["O", 0.4602, 0.4627, 0.7297], ["Y", 0.1067, 0.4901, 0.8705], ["P", 0.1882, 0.2344, 0.0508], ["O", 0.0264, 0.9228, 0.5795], ["O", 0.7309, 0.8955, 0.5809], ["O", 0.7434, 0.9995, 0.2005], ["O", 0.9972, 0.4132, 0.0003], ["O", 0.9271, 0.2564, 0.9076], ["P", 0.357, 0.7656, 0.0325], ["P", 0.7499, 0.9662, 0.3227], ["O", 0.3105, 0.344, 0.7293], ["O", 0.8275, 0.8579, 0.0298], ["O", 0.6409, 0.8824, 0.9184], ["O", 0.3436, 0.6187, 0.7197], ["O", 0.9965, 0.0644, 0.2619], ["P", 0.8879, 0.9697, 0.9722], ["O", 0.7399, 0.6996, 0.978], ["P", 0.6558, 0.8834, 0.4683], ["P", 0.2032, 0.3719, 0.6507], ["O", 0.7388, 0.8436, 0.3932], ["P", 0.7553, 0.4989, 0.1763], ["O", 0.6767, 0.5045, 0.2635], ["P", 0.5528, 0.5413, 0.253], ["O", 0.5582, 0.8312, 0.4876], ["O", 0.8546, 0.0046, 0.3929], ["O", 0.6926, 0.5096, 0.0486], ["O", 0.5298, 0.0485, 0.8457], ["P", 0.9724, 0.2969, 0.0196], ["O", 0.3481, 0.3392, 0.3101], ["O", 0.8455, 0.567, 0.182], ["Y", 0.1563, 0.98, 0.9872], ["O", 0.4791, 0.0982, 0.6567], ["O", 0.2281, 0.1254, 0.045], ["O", 0.9498, 0.8661, 0.2679], ["O", 0.032, 0.0956, 0.6575], ["O", 0.8636, 0.1951, 0.3005], ["O", 0.9458, 0.4378, 0.7761], ["O", 0.14, 0.4341, 0.7122], ["P", 0.0793, 0.0262, 0.5705], ["O", 0.9819, 0.2628, 0.7129], ["O", 0.2873, 0.8478, 0.059], ["P", 0.4158, 0.0599, 0.7668], ["O", 0.0086, 0.1144, 0.4523], ["O", 0.5034, 0.526, 0.1425], ["O", 0.1897, 0.0506, 0.5674], ["O", 0.3897, 0.9372, 0.7569], ["O", 0.8152, 0.8677, 0.784], ["O", 0.5119, 0.4968, 0.3626], ["Y", 0.3485, 0.4607, 0.416], ["O", 0.6622, 0.1759, 0.7282]]}, "run_times": ["r²SCAN and HSE06 on the channel's crystal in our DFT code (4 atoms): 11 s on 16 vCPUs (Intel Xeon).", "melt, quench and vibrations of the glass with PET-MAD, 6 runs (109 atoms): 833 to 933 s each on 4 vCPUs (Intel Xeon).", "r²SCAN relaxation of the glass in our DFT code, 6 runs (109 atoms): 561 to 1,799 s each on 16 vCPUs (AMD EPYC, Intel Xeon).", "levels of the glass in our DFT code, once with HSE06 and twice with dielectric-dependent PBE0, 6 runs (109 atoms): 258 to 382 s each on 16 vCPUs (AMD EPYC, Intel Xeon).", "melt and quench of the insulator on the channel with PET-MAD, 10 runs (286 atoms): 1,004 to 1,960 s each on 16 vCPUs (AMD EPYC, Intel Xeon).", "r²SCAN relaxation of the stack in our DFT code, 10 runs (376 atoms): 551 to 1,233 s each on 16 vCPUs (AMD EPYC, Intel Xeon)."]}